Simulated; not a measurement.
{"formula": "Sr3Al2Sb4", "space_group": "C2/m", "property": "orbital make-up of the electronic states", "method": {"name": "r²SCAN+rVV10, with Löwdin's projections of the states", "program": "our DFT code", "known_error": "In our tests on 61 crystals, our DFT code and VASP agreed within 0.05 eV on a centre and 1 point on a share nine times in ten, but another choice of orbitals often changes a share by 10 to 60% of itself, and typically moves a centre by 0.1 eV, or by 0.3 for an early metal's d and 0.7 for a metal's p."}, "notes": ["Our DFT code projects the states on free atoms' orbitals, made orthogonal by Löwdin's method, and our own script averages over energy, so counts and shares are approximate.", "A shell's centre is the mean energy of the middle 80% of its filled states, over all its element's atoms, and its marks are the means around their 10% and 90% points. Its count includes its share of the bonds, so a formally empty shell has one too.", "Energies are from the Fermi level, and states are counted down to −17 eV. A shell may have gaps between its marks, so its centre is a mean and needn't be a level. Weight in a distant band can pull a mark far out, and the centre too.", "Densities of states are of both spins, and are converged to about 5%, except beside narrow peaks and in dips. Those at the Fermi level are averaged over about 0.1 eV, so beside a steep edge they take in its tail.", "The rest of the states lies in shells that aren't named, such as most elements' outer s, or in no orbital, as between the atoms. Most metals' empty p shells aren't projected on, so their neighbours' counts and shares take in part of that weight.", "The empty d shell of Sr is projected on for the shares, and not for the counts.", "The d shell of Sr is wide enough to take in part of the neighbours' states, so its weight at the Fermi level can be too high.", "These states are calculated without spin–orbit coupling, which would split Sb 5p."], "caution": "The crystal's structure or ground state is in some doubt; see the notes after the results.", "values": {"filled_shells": {"Al 3p": {"electrons_per_atom": 1.9, "centre_eV": null, "lower_mark_eV": null, "upper_mark_eV": -1.8}, "Sb 5s": {"electrons_per_atom": 1.6, "centre_eV": -9.2, "lower_mark_eV": -10.6, "upper_mark_eV": -5.4}, "Sb 5p": {"electrons_per_atom": 4.3, "centre_eV": -2.32, "lower_mark_eV": -4.7, "upper_mark_eV": -1.0}}, "states_at_the_fermi_level_per_eV_per_atom": 0.064, "mean_states_per_eV_per_atom_in_ranges_from_the_fermi_level": {"−1.5 to 0 eV": 0.42, "−0.3 to 0 eV": 0.056, "0 to 0.3 eV": 0.076, "0 to 1.5 eV": 0.32}, "shares_at_the_fermi_level_percent": {"Sb 5p": 35, "Al 3p": 18, "Sr 4d": 17, "Sb 5s": 4, "the rest": 26}, "states_at_the_fermi_level_per_eV_per_atom_of_its_element": {"Sr 4d": 0.032, "Al 3p": 0.051, "Sb 5s": 0.006, "Sb 5p": 0.05}}, "structure": {"cell": {"a": 14.994, "b": 4.456, "c": 10.414, "beta": 125.09}, "sites": [["Sr", "2a", 0, 0, 0], ["Sr", "4i", 0.378, 0, 0.2632], ["Al", "4i", 0.3142, 0, 0.6544], ["Sb", "4i", 0.0992, 0, 0.4017], ["Sb", "4i", 0.3136, 0, 0.9035]], "relaxed_in": "r²SCAN+rVV10", "starting_structure": "a calculated one from the Alexandria database"}, "ground_state": {"method": "r²SCAN+rVV10", "program": "our DFT code", "energy_above_hull_meV_per_atom": 61, "magnetic_order": "none"}, "notes_on_the_results": {"notes": ["Part of Al 3p lies far down, among the s bands, which pull its lower mark down to −9.9 eV, and can pull its centre too, which comes out at −4.69 eV, so neither is given as a value.", "Within 1.5 eV of the Fermi level the density of states, per eV and atom and averaged over about 0.1 eV, is highest (0.89) at the lower end of that range. Within 1.5 eV of the Fermi level it is lowest (0.047) at −0.05 eV.", "The remaining notes are on the crystal's structure and ground state.", "The crystal lies 61 meV per atom above another structure of this formula, one built by analogy with a form of Sr₃Al₂As₄, in space group C2/c.", "The ground state's bands, in r²SCAN+rVV10, touch or overlap only slightly, and that functional can close a real gap."]}, "run_times": {"this_property": ["Our DFT code, r²SCAN+rVV10 single point with density of states, 2 runs (9 atoms, 9×9×9 k-mesh, 16×16×16 k-mesh for the density of states): 2.8 to 3.2 min each on 16 vCPUs (Intel Xeon).", "Of these, the runs added for the analysis of the shells (methods run: r²SCAN+rVV10) used 51 vCPU-minutes.", "Of these, the runs added for the analysis of the Fermi level (methods run: r²SCAN+rVV10) used 45 vCPU-minutes.", "A calculation may also rest on runs that weren't added for it."]}}